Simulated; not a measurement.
{"formula": "TaNb2V", "space_group": "P4/mmm", "property": "magnetic moments under pressure", "method": {"name": "r²SCAN, from cells of slightly less and more volume with the shape and atoms relaxed, at 0 K", "program": "dft", "known_error": "In our tests of r²SCAN on three strongly magnetic metals, the net moment's fall with pressure was within 12% of the measured one in two of them, but three times too small in YFe₂, and in 29 crystals whose d ln m/d ln V was 1 or more, another meta-GGA found no magnetic order in half, and typically differed by a factor of two in the rest."}, "notes": ["The values leave out spin–orbit coupling.", "The remaining notes are on the crystal's structure and ground state.", "r²SCAN can give a metal moments that are too large, or that the real one lacks, and can choose the wrong order."], "values": {"log_moment_slope_with_log_volume": 5.42, "hydrostatic_bulk_modulus_GPa": 148}, "structure": {"cell": {"a": 3.273, "c": 6.424}, "sites": [["Ta", "1a", 0, 0, 0], ["Nb", "2h", 0.5, 0.5, 0.258], ["V", "1b", 0, 0, 0.5]], "relaxed_in": "r²SCAN", "starting_structure": "a calculated one from the Alexandria database"}, "ground_state": {"method": "r²SCAN", "program": "dft", "energy_above_hull_meV_per_atom": 79, "magnetic_order": "antiferromagnetic"}, "notes_on_the_results": {"notes": ["With 2% less and more volume (steps of 0.02 in ln V), and the shape and atoms relaxed, in the same magnetic order, the pressure changes by +3.07 and −2.83 GPa, which is a bulk modulus of 148 GPa. Each 1% of volume changes a by 0.37% and c by 0.25%.", "The integral of the spin density's size, which is 0.59 μB per atom, changes by −11.02% when squeezed and by +10.67% when stretched, so d ln m/d ln V is 5.42."]}, "run_times": {"this_property": ["r²SCAN relaxation in a fixed cell, 7 runs (8 atoms, 800 k-points, spin-polarised): from 14 s to 60 s (both of those: 3 steps) on 16 vCPUs, summing to 4.0 min."]}}